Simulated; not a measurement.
{"formula": "LiOsO2F2", "space_group": "P2_1/c", "property": "relaxed structure and formation energy", "method": {"name": "r²SCAN", "program": "dft", "known_error": "On oxides and halides in our tests, it missed measured formation enthalpies by 0.07 eV per atom and volumes by 1% on average. Its competing phases and elements may have used any of our builds. Put on one zero, their energies agreed within 0.13 meV per atom in nine of ten, but about one magnetic run in fifty ended in another state."}, "notes": ["A learned potential took the relaxation's first steps, and DFT finished it. No distortion of lower symmetry was looked for, except any that an order of spins or orbitals brings, so the crystal may be unstable against one.", "The values with spin–orbit coupling rest on a further run, with no atom moved and the spins started along c. All the others leave it out.", "The hull is built from a list of measured and predicted phases of these elements, in the same method. Most of those were relaxed by a learned potential and then loosely by DFT, which in a few left the potential's cell as it was.", "In our tests the cohesive energies of 22 transition metals missed by 0.4 eV per atom on average, and a compound carries its elements' errors in proportion.", "A label such as O1 counts that element's sites, in the structure's order.", "The formation energy is relative to bcc Li, hcp Os, O₂ molecules and F₂ molecules.", "Its gap is called direct or indirect in the zone of the magnetic cell, which is twice as large as the crystal's primitive cell and folds its bands.", "With spin–orbit coupling a gap in r²SCAN is usually too narrow, so it needn't be nearer the real one than the gap without.", "The magnetic orders were compared without spin–orbit coupling, which is strong on Os, and can change which is lowest.", "r²SCAN can choose the wrong magnetic order, or give one to a crystal that really has none."], "caution": "Some of these results are doubtful; see the notes after them.", "structure": {"cell": {"a": 7.455, "b": 4.978, "c": 7.079, "beta": 101.98}, "sites": [["Li", "4e", 0.1448, 0.2321, 0.3478], ["Os", "4e", 0.3346, 0.7401, 0.1975], ["O", "4e", 0.3134, 0.6092, 0.939], ["O", "4e", 0.448, 0.0737, 0.8072], ["F", "4e", 0.0925, 0.5642, 0.1934], ["F", "4e", 0.1931, 0.0646, 0.0905]], "relaxed_in": "r²SCAN", "before_relaxation": {"source": "a guess, made by putting other elements into another crystal's structure, and relaxing or resizing it with learned potentials", "space_group": "P2_1/c", "cell": {"a": 7.512, "b": 5.001, "c": 7.045, "beta": 101.89}, "sites": [["Li", "4e", 0.1383, 0.236, 0.3442], ["Os", "4e", 0.3355, 0.74, 0.1974], ["O", "4e", 0.314, 0.6126, 0.9401], ["O", "4e", 0.4523, 0.0677, 0.8036], ["F", "4e", 0.0931, 0.5667, 0.1947], ["F", "4e", 0.196, 0.0676, 0.0918]]}}, "values": {"formation_energy_eV_per_atom": -1.996, "energy_above_hull_meV_per_atom": 9, "cohesive_energy_eV_per_atom": 4.85, "band_gap_eV": 0.84, "gap_is_direct": false, "least_direct_gap_eV": 0.92, "density_g_per_cm3": 6.9, "volume_Å3_per_atom": 10.71, "magnetic_order": "antiferromagnetic", "kind_of_order_is_decided_in_this_method": true, "net_moment_μB_per_formula_unit": 0.0, "formation_energy_with_spin_orbit_eV_per_atom": -1.999, "band_gap_with_spin_orbit_eV": 0.58, "dimensions_of_bonding": 3, "is_polar": false, "nearest_neighbours_Å": {"Os–O": 1.87, "Li–F": 1.92}, "neighbours": {"Li": "4 F at 1.92 to 2.10 Å and 2 O at 2.13 and 2.53 Å [LiF₄O₂ octahedron, uneven bonds, angles 72 to 111°]", "Os": "4 O (2 at 1.87, 1 at 1.90 and 1 at 1.92 Å) and 2 F at 1.99 and 2.00 Å [OsO₄F₂ octahedron, angles 83 to 96°]", "O1": "2 Os at 1.90 and 1.92 Å (136° apart) and 1 Li at 2.13 Å", "O2": "2 Os at 1.87 Å (137° apart) and 1 Li at 2.53 Å", "F1": "2 Li at 1.92 and 1.98 Å and 1 Os at 2.00 Å", "F2": "2 Li at 1.96 and 2.10 Å and 1 Os at 1.99 Å"}, "shortest_distances_of_other_pairs_Å": {"Li–Os": 3.12, "Li–Li": 3.4, "Os–Os": 3.47}, "lowest_mixture_of_other_formulas": [{"formula": "Os2O5", "space_group": "C2/c", "share_of_atoms": 0.467, "formation_energy_eV_per_atom": -1.088, "structure_is_from": "OQMD"}, {"formula": "LiF", "space_group": "Fm-3m", "share_of_atoms": 0.267, "formation_energy_eV_per_atom": -3.171, "structure_is_from": "the Materials Project"}, {"formula": "LiOsF6", "space_group": "R-3", "share_of_atoms": 0.267, "formation_energy_eV_per_atom": -2.366, "structure_is_from": "the Materials Project"}], "energy_above_that_mixture_meV_per_atom": -11}, "notes_on_the_results": {"notes": ["Through its 2 O and 4 F, Li shares edges with 2 Os, and corners with 4 Li (Li–F–Li 121°) and 4 Os. Through its 4 O and 2 F, Os shares edges with 2 Li, and corners with 4 Li and 4 Os (Os–O–Os 136 to 137°).", "The crystal lies 9 meV per atom above another structure of this formula, one from our own calculations in space group I4_1md. That structure has a formation energy of −2.005 eV per atom and 10.5 Å³ per atom, and is listed with 12 atoms in its primitive cell. On its own mesh of k-points, that structure's gap is zero in r²SCAN (a full calculation may find another magnetic order, and a gap that differs by about 1 eV).", "The relaxed crystal is itself among the listed phases, one built by analogy with a form of LiNbO₂F₂.", "Its band edges weren't searched for again with spin–orbit coupling, so its gap with that may be too wide.", "Without a U, the gap in r²SCAN of a compound with moments on an open d shell can be several times too narrow."]}, "run_times": {"relaxation_and_ground_state": ["The learned potential PET-MAD, first guess at the structure, which DFT may not use (24 atoms): 24 s on 4 vCPUs (AMD EPYC).", "r²SCAN single point, 5 runs (24 atoms): from 21 s (72 k-points, light settings) to 34 s (36 k-points, spin-polarised) on 4 vCPUs (Intel Xeon), summing to 2.5 min.", "r²SCAN single point, 18 runs (spin-polarised): from 9 s (24 atoms, 80 k-points, light settings) to 84 s (48 atoms, 80 k-points) on 16 vCPUs (Intel Xeon), summing to 9.0 min.", "r²SCAN relaxation, 5 runs (spin-polarised): from 38 s (48 atoms, 40 k-points, 7 steps) to 79 s (24 atoms, 150 k-points, 7 steps) on 16 vCPUs (Intel Xeon), summing to 4.4 min.", "r²SCAN single point (24 atoms, 72 k-points, spin-polarised, light settings): 3.1 min on 16 vCPUs (Intel Xeon).", "r²SCAN single point with band energies, 5 runs (48 atoms, spin-polarised): from 39 s (32 k-points, bands at 15 k-points) to 2.2 min (80 k-points, bands at 109 k-points) on 16 vCPUs (Intel Xeon), summing to 7.4 min.", "r²SCAN+SOC single point with band energies (48 atoms, 32 k-points, bands at 15 k-points): 3.3 min on 16 vCPUs (Intel Xeon).", "Together these used 7.4 vCPU-hours."]}}